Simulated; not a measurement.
{"formula": "Ca3Ir2Si3", "space_group": "Cmcm", "property": "electric field gradients and quadrupole couplings", "method": {"name": "r²SCAN", "program": "dft", "known_error": "These runs use's own PAW data, which differ from the ground state's."}, "notes": ["The gradients are for atoms at rest. Vzz is the tensor's principal value of largest size. A coupling is the size of eQVzz/h, for the isotope's tabulated quadrupole moment Q (Stone, IAEA, INDC(NDS)-0833, 2021). A site's number counts its element's sites in the structure's order.", "Spin–orbit coupling is left out, which can move the gradients at and beside Ir. In our tests it moved some heavy elements' by next to nothing, and Bi's in Bi₂Se₃ by over half."], "caution": "Some of these results are doubtful; see the notes after them.", "values": {"sites": {"Ca1": {"Vzz_1e21_V_per_m2": 2.38, "asymmetry": 0.37, "isotope": "43Ca", "quadrupole_coupling_size_MHz": 2.35, "highest_NQR_line_MHz": 0.497}, "Ca2": {"Vzz_1e21_V_per_m2": -2.84, "asymmetry": 0.32, "isotope": "43Ca", "quadrupole_coupling_size_MHz": 2.8, "highest_NQR_line_MHz": 0.594}, "Ir": {"Vzz_1e21_V_per_m2": 16.3, "asymmetry": 0.04, "Vzz_axis": "at 84° to its shortest bond (to Si)", "isotope": "191Ir", "quadrupole_coupling_size_MHz": 322, "highest_NQR_line_MHz": 161}, "Si1": {"Vzz_1e21_V_per_m2": 1.79, "asymmetry": 0.52}, "Si2": {"Vzz_1e21_V_per_m2": 4.19, "asymmetry": 0.76}}}, "structure": {"cell": {"a": 4.21, "b": 10.872, "c": 14.387}, "sites": [["Ca", "4c", 0, 0.1333, 0.25], ["Ca", "8f", 0, 0.4329, 0.1092], ["Ir", "8f", 0, 0.2844, 0.6056], ["Si", "4c", 0, 0.8305, 0.25], ["Si", "8f", 0, 0.1638, 0.038]], "relaxed_in": "r²SCAN", "starting_structure": "a calculated one from the Alexandria database"}, "ground_state": {"method": "r²SCAN", "program": "dft", "energy_above_hull_meV_per_atom": 71, "magnetic_order": "none"}, "notes_on_the_results": {"notes": ["Among the atoms of Ir, Vzz lies along 2 different directions.", "By Löwdin's projections in the DFT code, Ir's d orbitals hold 8.17 electrons, and dxy + dx²−y² − (dxz + dyz)/2 − dz² is −0.10, with z along the axis of Vzz. These counts move charge from anions to cations, so they compare only between sites with like neighbours, and to about 0.03 electron. A positive imbalance makes Vzz more positive, but uneven p orbitals, which aren't counted, often outweigh it.", "The gradient at Ir is less sure than the known error says.", "At Ca1, Ca2, Si1 and Si2, a coarser mesh of k-points may change the gradient by up to a quarter, or by 0.04 × 10²¹ V/m² where it is small."]}, "run_times": {"this_property": ["r²SCAN single point with electric field gradients (16 atoms, 648 k-points): 93 s on 4 vCPUs (Intel Xeon).", "r²SCAN single point with electric field gradients on a coarser k-mesh as a check (16 atoms, 288 k-points): 49 s on 4 vCPUs (Intel Xeon).", "r²SCAN single point (16 atoms, 288 k-points): 28 s on 16 vCPUs (Intel Xeon).", "Together these used 17 vCPU-minutes."]}}